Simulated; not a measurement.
{"formula": "LiCrP2S7", "space_group": "C2", "property": "magnetic ground state among collinear orders", "method": {"name": "r²SCAN+rVV10", "program": "dft", "known_error": "On insulators without a U in our tests, it told rightly whether a magnet has a net moment or is an antiferromagnet in 124 of 135, missed measured ordered moments by 0.4 μB on average, and gave an order to 9 of 22 that really have none. Its competing phases and elements may have used any of our builds. Put on one zero, their energies agreed within 0.13 meV per atom in nine of ten, but about one magnetic run in fifty ended in another state."}, "notes": ["The moments are spins alone, and a site's is that within a sphere whose radius is about 0.4 of its atom's shortest bond.", "Without a U, the gap in r²SCAN+rVV10 of a compound with moments on an open d shell can be several times too narrow."], "caution": "Some of these results are doubtful; see the notes after them.", "structure": {"cell": {"a": 8.608, "b": 9.526, "c": 7.935, "beta": 121.54}, "sites": [["Li", "2a", 0, 0, 0], ["Cr", "2b", 0, 0.7129, 0.5], ["P", "4c", 0.1606, 0.0716, 0.4354], ["S", "2b", 0, 0.204, 0.5], ["S", "4c", 0.0257, 0.8933, 0.2937], ["S", "4c", 0.0837, 0.5455, 0.3333], ["S", "4c", 0.1862, 0.1955, 0.2419]], "relaxed_in": "r²SCAN+rVV10", "starting_structure": "a calculated one from the Alexandria database"}, "values": {"magnetic_order": "antiferromagnetic", "kind_of_order_is_decided_in_this_method": true, "net_moment_μB_per_formula_unit": 0.0, "site_moments_μB": {"Cr": [2.7, -2.7]}, "list_of_orders": [{"order": "the ground state's order (spins opposed in all of the Cr–Cr pairs at 6.42 Å and all at 7.93 Å)", "energy_meV_per_magnetic_atom": -4.6}, {"order": "spins opposed in all of the Cr–Cr pairs at 6.42 Å and none at 7.93 Å", "energy_meV_per_magnetic_atom": -4.5}, {"order": "spins opposed in half of the Cr–Cr pairs at 6.42 Å and none at 7.93 Å", "energy_meV_per_magnetic_atom": -3.4}, {"order": "spins opposed in half of the Cr–Cr pairs at 6.42 Å and all at 7.93 Å", "energy_meV_per_magnetic_atom": -3.1}, {"order": "parallel spins", "energy_meV_per_magnetic_atom": 0}]}, "ground_state": {"method": "r²SCAN+rVV10", "program": "dft", "energy_above_hull_meV_per_atom": 62}, "notes_on_the_results": {"notes": ["By their coarse meshes of k-points, the list's energies can be several meV off.", "Spins are opposed in all of the Cr–Cr pairs at 6.42 Å and in all at 7.93 Å. With its spins parallel, the net moment is 3.00 μB per formula unit, which counts the spin outside the spheres too.", "This is the lowest state found from seven collinear starts. The list's distances and energies, per Cr, are from rougher runs with fewer k-points, on the structure relaxed from parallel spins. With the full k-points, and relaxed only where that promised a gain, this state lies 4.6 meV per Cr below parallel spins. Relaxing this order promised next to no gain, so its structure is the one to which the parallel start relaxed. The list leaves out further states, from −0.5 up."]}}